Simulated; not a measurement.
{"formula": "Y5Ru4Pd", "space_group": "P4/mmm", "property": "relaxed structure and formation energy", "method": {"name": "r²SCAN", "program": "dft", "known_error": "On alloys and other crystals with few anions or none in our tests, it missed measured formation enthalpies by 0.05 eV per atom and volumes by 1.5% on average. Its competing phases and elements may have used any of our builds. Put on one zero, their energies agreed within 0.13 meV per atom in nine of ten, but about one magnetic run in fifty ended in another state."}, "notes": ["A learned potential took the relaxation's first steps, and DFT finished it. No distortion of lower symmetry was looked for, except any that an order of spins or orbitals brings, so the crystal may be unstable against one.", "The hull is built from a list of measured and predicted phases of these elements, in the same method. Most of those were relaxed by a learned potential and then loosely by DFT, which in a few left the potential's cell as it was.", "In our tests the cohesive energies of 22 transition metals missed by 0.4 eV per atom on average, and a compound carries its elements' errors in proportion.", "The states at the Fermi level are averaged over about 0.1 eV.", "A label such as Y1 counts that element's sites, in the structure's order.", "The formation energy is relative to hcp Y (ferromagnetic in r²SCAN, unlike the real metal; the moments lower that metal by about 40 meV per Y atom), hcp Ru and fcc Pd (ferromagnetic in r²SCAN, unlike the real metal; the moments lower that metal by about 10 meV per Pd atom).", "Our list of phases has no other structure of this formula, so none was compared."], "structure": {"cell": {"a": 3.417, "c": 17.002}, "sites": [["Y", "1a", 0, 0, 0], ["Y", "2g", 0, 0, 0.198], ["Y", "2g", 0, 0, 0.3943], ["Ru", "2h", 0.5, 0.5, 0.0996], ["Ru", "2h", 0.5, 0.5, 0.3005], ["Pd", "1d", 0.5, 0.5, 0.5]], "relaxed_in": "r²SCAN", "before_relaxation": {"source": "a calculated one from the Alexandria database", "space_group": "P4/mmm", "cell": {"a": 3.44, "c": 17.073}, "sites": [["Y", "1a", 0, 0, 0], ["Y", "2g", 0, 0, 0.1977], ["Y", "2g", 0, 0, 0.3943], ["Ru", "2h", 0.5, 0.5, 0.0994], ["Ru", "2h", 0.5, 0.5, 0.3009], ["Pd", "1d", 0.5, 0.5, 0.5]]}}, "values": {"formation_energy_eV_per_atom": -0.444, "energy_above_hull_meV_per_atom": 17, "cohesive_energy_eV_per_atom": 5.43, "band_gap_eV": 0.0, "states_at_fermi_level_per_eV_per_atom": 0.49, "unenhanced_sommerfeld_coefficient_mJ_per_K2_per_mol_of_atoms": 1.16, "density_g_per_cm3": 7.99, "volume_Å3_per_atom": 19.86, "magnetic_order": "none", "dimensions_of_bonding": 3, "is_polar": false, "nearest_neighbours_Å": {"Y–Ru": 2.89, "Y–Pd": 3.01}, "neighbours": {"Y1": "8 Ru at 2.95 Å and 6 Y (2 at 3.37 and 4 at 3.42 Å)", "Y2": "8 Ru (4 at 2.94 and 4 at 2.98 Å) and 6 Y (1 at 3.34, 1 at 3.37 and 4 at 3.42 Å)", "Y3": "4 Ru at 2.89 Å, 4 Pd at 3.01 Å and 6 Y (1 at 3.34, 4 at 3.42 and 1 at 3.59 Å)", "Ru1": "8 Y (4 at 2.94 and 4 at 2.95 Å) and 6 Ru (1 at 3.39 and 5 at 3.42 Å)", "Ru2": "8 Y (4 at 2.89 and 4 at 2.98 Å), 1 Pd at 3.39 Å and 5 Ru at 3.42 Å", "Pd": "8 Y at 3.01 Å, 2 Ru at 3.39 Å and 4 Pd at 3.42 Å"}, "lowest_mixture_of_other_formulas": [{"formula": "Y2RuPd", "space_group": "P4/mmm", "share_of_atoms": 0.4, "formation_energy_eV_per_atom": -0.666, "structure_is_from": "OQMD"}, {"formula": "Y3Ru2", "space_group": "I4/mmm", "share_of_atoms": 0.375, "formation_energy_eV_per_atom": -0.331, "structure_is_by_analogy": true}, {"formula": "YRu2", "space_group": "P6_3/mmc", "share_of_atoms": 0.225, "formation_energy_eV_per_atom": -0.314, "structure_is_from": "the Materials Project"}], "energy_above_that_mixture_meV_per_atom": 17}, "notes_on_the_results": {"notes": ["The relaxed crystal is itself among the listed phases, one from Alexandria.", "No lower state came from starting with parallel or opposed spins."]}, "run_times": {"relaxation_and_ground_state": ["The learned potential PET-MAD, first guess at the structure, which DFT may not use (10 atoms): 8 s on 4 vCPUs (AMD EPYC).", "r²SCAN single point, 10 runs: from 10 s (10 atoms, 162 k-points, light settings) to 31 s (20 atoms, 81 k-points, spin-polarised, light settings) on 4 vCPUs (AMD EPYC), summing to 3.0 min.", "r²SCAN single point, 3 runs (20 atoms, spin-polarised, light settings): from 14 s (100 k-points) to 18 s (98 k-points) on 16 vCPUs (AMD EPYC), summing to 47 s.", "r²SCAN relaxation (10 atoms, 256 k-points, 4 steps): 9 s on 16 vCPUs (AMD EPYC).", "r²SCAN single point with band energies (10 atoms, 256 k-points, bands at 126 k-points): 11 s on 16 vCPUs (AMD EPYC).", "Together these used 31 vCPU-minutes."]}}